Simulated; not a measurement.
{"formula": "PtZnBi", "space_group": "F-43m", "property": "orbital make-up of the electronic states", "method": {"name": "r²SCAN, with Löwdin's projections of the states", "program": "our DFT code", "known_error": "In our tests on 61 crystals, our DFT code and VASP agreed within 0.05 eV on a centre and 1 point on a share nine times in ten, but another choice of orbitals often changes a share by 10 to 60% of itself, and typically moves a centre by 0.1 eV, or by 0.3 for an early metal's d and 0.7 for a metal's p."}, "notes": ["Our DFT code projects the states on free atoms' orbitals, made orthogonal by Löwdin's method, and our own script averages over energy, so counts and shares are approximate.", "A shell's centre is the mean energy of the middle 80% of its filled states, over all its element's atoms, and its marks are the means around their 10% and 90% points. Its count includes its share of the bonds, so a formally empty shell has one too.", "In our tests against measurement (in arXiv:1505.05245 and arXiv:2007.11150), r²SCAN put the d states of Zn and Cd 1.6 to 3.2 eV too high.", "Energies are from the Fermi level, and states are counted down to −12 eV, or −17 for Zn 3d, Bi 6s and Bi 6p. A shell may have gaps between its marks, so its centre is a mean and needn't be a level. Weight in a distant band can pull a mark far out, and the centre too.", "Densities of states are of both spins, and are converged to about 5%, except beside narrow peaks and in dips. Those at the Fermi level are averaged over about 0.1 eV, so beside a steep edge they take in its tail.", "The rest of the states lies in shells that aren't named, such as most elements' outer s, or in no orbital, as between the atoms. Most metals' empty p shells aren't projected on, so their neighbours' counts and shares take in part of that weight.", "These states are calculated without spin–orbit coupling, which would split Bi 6p and Pt 5d."], "structure": {"cell": {"a": 6.355}, "sites": [["Pt", "4a", 0, 0, 0], ["Zn", "4c", 0.25, 0.25, 0.25], ["Bi", "4d", 0.75, 0.75, 0.75]], "relaxed_in": "r²SCAN", "starting_structure": "a calculated one from the Alexandria database"}, "values": {"filled_shells": {"Pt 5d": {"electrons_per_atom": 9.2, "centre_eV": -3.53, "lower_mark_eV": -5.2, "upper_mark_eV": -1.9}, "Zn 3d": {"electrons_per_atom": 10.0, "centre_eV": -7.38, "lower_mark_eV": -7.5, "upper_mark_eV": -7.1}, "Bi 6s": {"electrons_per_atom": 1.9, "centre_eV": -11.32, "lower_mark_eV": -12.4, "upper_mark_eV": -3.9}, "Bi 6p": {"electrons_per_atom": 3.5, "centre_eV": -3.74, "lower_mark_eV": -6.6, "upper_mark_eV": -0.7}}, "states_at_the_fermi_level_per_eV_per_atom": 0.32, "mean_states_per_eV_per_atom_in_ranges_from_the_fermi_level": {"−1.5 to 0 eV": 0.43, "−0.3 to 0 eV": 0.34, "0 to 0.3 eV": 0.31, "0 to 1.5 eV": 0.28}, "shares_at_the_fermi_level_percent": {"Bi 6p": 52, "Pt 5d": 20, "Bi 6s": 2, "Zn 3d": 1, "the rest": 25}, "states_at_the_fermi_level_per_eV_per_atom_of_its_element": {"Pt 5d": 0.19, "Zn 3d": 0.009, "Bi 6s": 0.02, "Bi 6p": 0.5}}, "ground_state": {"method": "r²SCAN", "program": "our DFT code", "energy_above_hull_meV_per_atom": 133, "magnetic_order": "none"}, "notes_on_the_results": {"notes": ["Within 1.5 eV of the Fermi level the density of states, per eV and atom and averaged over about 0.1 eV, is highest (0.68) at −1.45 eV. Within 1.5 eV of the Fermi level it is lowest (0.25) at +0.90 eV."]}, "run_times": {"this_property": ["Our DFT code, r²SCAN single point with density of states (3 atoms, 10×10×10 k-mesh, 18×18×18 k-mesh for the density of states): 16 s on 4 vCPUs (AMD EPYC)."]}}